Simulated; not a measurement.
{"formula": "NaTcRhP2", "space_group": "I-4m2", "property": "relaxed structure and formation energy", "method": {"name": "r²SCAN", "program": "dft", "known_error": "On compounds other than oxides and halides in our tests, it missed measured formation enthalpies by 0.06 eV per atom and volumes by 1.6% on average. Its competing phases and elements may have used any of our builds. Put on one zero, their energies agreed within 0.13 meV per atom in nine of ten, but about one magnetic run in fifty ended in another state."}, "notes": ["A learned potential took the relaxation's first steps, and DFT finished it. No distortion of lower symmetry was looked for, except any that an order of spins or orbitals brings, so the crystal may be unstable against one.", "The hull is built from a list of measured and predicted phases of these elements, in the same method. Most of those were relaxed by a learned potential and then loosely by DFT, which in a few left the potential's cell as it was.", "In our tests the cohesive energies of 22 transition metals missed by 0.4 eV per atom on average, and a compound carries its elements' errors in proportion.", "The density takes Tc's mass number as 98.", "The states at the Fermi level are averaged over about 0.1 eV.", "The formation energy is relative to bcc Na, hcp Tc, fcc Rh and black P (measured enthalpies usually start from red P or else from white P, which lies higher).", "Our list of phases has no other structure of this formula, so none was compared.", "Technetium has no stable isotope, so this crystal is radioactive."], "structure": {"cell": {"a": 4.052, "c": 9.553}, "sites": [["Na", "2a", 0, 0, 0], ["Tc", "2c", 0, 0.5, 0.25], ["Rh", "2d", 0, 0.5, 0.75], ["P", "4e", 0, 0, 0.3713]], "relaxed_in": "r²SCAN", "before_relaxation": {"source": "a calculated one from the Alexandria database", "space_group": "I-4m2", "cell": {"a": 4.089, "c": 9.578}, "sites": [["Na", "2a", 0, 0, 0], ["Tc", "2c", 0, 0.5, 0.25], ["Rh", "2d", 0, 0.5, 0.75], ["P", "4e", 0, 0, 0.3716]]}}, "values": {"formation_energy_eV_per_atom": -0.727, "energy_above_hull_meV_per_atom": 0, "cohesive_energy_eV_per_atom": 4.64, "band_gap_eV": 0.0, "states_at_fermi_level_per_eV_per_atom": 0.54, "unenhanced_sommerfeld_coefficient_mJ_per_K2_per_mol_of_atoms": 1.27, "density_g_per_cm3": 6.05, "volume_Å3_per_atom": 15.69, "magnetic_order": "none", "dimensions_of_bonding": 3, "is_polar": false, "nearest_neighbours_Å": {"Rh–P": 2.33, "Tc–P": 2.33, "Na–P": 3.12}, "neighbours": {"Na": "8 P at 3.12 Å, 4 Tc at 3.13 Å and 4 Rh at 3.13 Å [2 more P at 3.55 Å]", "Tc": "4 P at 2.33 Å and 4 Rh at 2.87 Å [TcP₄ tetrahedron, angles 104 to 120°]", "Rh": "4 P at 2.33 Å and 4 Tc at 2.87 Å [RhP₄ tetrahedron, angles 104 to 120°]", "P": "2 Tc at 2.33 Å, 2 Rh at 2.33 Å, 1 P at 2.46 Å and 4 Na at 3.12 Å"}, "lowest_mixture_of_other_formulas": [{"formula": "Na2RhP2", "space_group": "P4/mbm", "share_of_atoms": 0.424, "formation_energy_eV_per_atom": -0.693, "structure_is_from": "OQMD"}, {"formula": "Na5Rh19P12", "space_group": "P-62m", "share_of_atoms": 0.218, "formation_energy_eV_per_atom": -0.815, "structure_is_by_analogy": true}, {"formula": "Tc3P2", "space_group": "Pnma", "share_of_atoms": 0.212, "formation_energy_eV_per_atom": -0.56, "structure_is_from": "OQMD"}, {"formula": "TcP", "space_group": "Pnma", "share_of_atoms": 0.145, "formation_energy_eV_per_atom": -0.633, "structure_is_by_analogy": true}], "energy_above_that_mixture_meV_per_atom": -44}, "notes_on_the_results": {"notes": ["Through its 8 P, Na shares faces with 4 Na, edges with 4 Na, 4 Tc and 4 Rh, and corners with 8 Tc and 8 Rh. Through its 4 P, Tc shares edges with 4 Na and 4 Rh, and corners with 8 Na and 4 Tc (Tc–P–Tc 120°). Through its 4 P, Rh shares edges with 4 Na and 4 Tc, and corners with 8 Na and 4 Rh (Rh–P–Rh 120°).", "No lower state came from starting with parallel or opposed spins."]}, "run_times": {"relaxation_and_ground_state": ["The learned potential PET-MAD, first guess at the structure, which DFT may not use (5 atoms): 13 s on 4 vCPUs (AMD EPYC).", "r²SCAN single point, 11 runs: from 7 s (5 atoms, 432 k-points, light settings) to 40 s (10 atoms, 216 k-points, spin-polarised, light settings) on 4 vCPUs (Intel Xeon), summing to 2.6 min.", "r²SCAN single point (10 atoms, 256 k-points, spin-polarised, light settings): 15 s on 16 vCPUs (Intel Xeon).", "r²SCAN relaxation (5 atoms, 512 k-points, 6 steps): 21 s on 4 vCPUs (Intel Xeon).", "r²SCAN single point with band energies (5 atoms, 576 k-points, bands at 284 k-points): 22 s on 4 vCPUs (Intel Xeon).", "Together these used 18 vCPU-minutes."]}}